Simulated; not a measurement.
{"formula": "BaAu2GaGe", "space_group": "P4/nmm", "property": "optical response and colour of a metal", "method": {"name": "r²SCAN", "program": "dft", "known_error": "In our tests on 21 metals, its reflectance near 633 nm missed the measured one by 4 percentage points in the median, but by 19 to 28 in copper, TiN and AuAl₂, and in an earlier test by 38 in VN."}, "notes": ["The spectrum is that of independent particles, without local fields or spin–orbit coupling. The free electrons' damping isn't calculated, but taken as 0.1 eV. The transitions between bands are smeared by 0.1 eV, and their lifetimes, which would smooth peaks and dips, are left out.", "A reflectance is a flat surface's at normal incidence, and the colour is that of its mirror reflection in daylight. They and ε are means over polarisations. The film is free-standing and has that mean ε, and the sunlight is AM1.5G. The sphere is far smaller than the wavelength, and a value for a range is a mean over photon energy. The dip is the lowest clear local minimum from 390 to 750 nm, and its place is only rough.", "r²SCAN puts the filled d bands of Au too high, so any transitions from them begin too low, in a true metal by some tenths of an eV.", "The lowest plasmon is taken as the first energy at which ε₁ rises through zero with an ε₂ under 2, or under 5 if that zero is sharp. The strongest peak of energy loss can lie far higher. Over 8 eV ε₁ often grazes zero, so the plasmon can be many eV wide, and another zero could have counted. Its energy hasn't been tested against measurement."], "values": {"unscreened_plasma_energy_of_free_electrons_eV": 4.4, "least_unscreened_plasma_energy_over_polarisations_eV": 2.47, "polarisation_of_plasmon_and_onset": "across c", "lowest_plasmon_eV": 11.08, "interband_onset_eV": null, "reflectance_percent": {"450 nm": 60, "550 nm": 62, "633 nm": 60, "650 nm": 61}, "permittivity_at_633_nm": {"ε1": -7.0, "ε2": 17}, "dip_in_reflectance": {"wavelength_nm": 600, "reflectance_percent": 59}, "interband_ε2": {"0.5 eV": 58, "0.75 eV": 42, "1 eV": 40, "1.25 eV": 35, "1.5 eV": 27, "2 eV": 17, "3 eV": 7.0, "5 eV": 6.7}, "plasmonic_quality_−ε1/ε2_at_633_nm": 0.41, "colour_CIELAB": {"L*": 83, "a*": -3, "b*": 1, "C*": 3}, "sunlight_absorbed_by_an_opaque_piece_percent": 35, "daylight_through_a_10_nm_film_percent": 26, "width_of_hyperbolic_range_eV": 0.0, "absorption_of_a_small_sphere_in_water_um2_per_um3": {"400 to 700 nm": 22, "700 to 1350 nm": 4.3}, "mean_interband_ε2_from_800_to_2500_nm": 39}, "structure": {"origin_choice": 2, "cell": {"a": 4.738, "c": 10.193}, "sites": [["Ba", "2c", 0.25, 0.25, 0.2554], ["Au", "2a", 0.75, 0.25, 0], ["Au", "2c", 0.25, 0.25, 0.6248], ["Ga", "2c", 0.25, 0.25, 0.8853], ["Ge", "2b", 0.75, 0.25, 0.5]], "relaxed_in": "r²SCAN", "starting_structure": "a calculated one from the Open Quantum Materials Database"}, "ground_state": {"method": "r²SCAN", "program": "dft", "energy_above_hull_meV_per_atom": 16, "magnetic_order": "none"}, "notes_on_the_results": {"notes": ["The free electrons' plasma energy is 4.40 eV (5.1 across c and 2.5 along c). The plasmon is given for light polarised across c, where the crystal conducts best. That polarisation's ε₁ first rises through zero at 4.33 eV, but with an ε₂ of 4.6 that is too damped to count as a plasmon. With such a loss a zero counts only if its width is under a fifth of its energy, and this one's width is 2.04 eV. The lowest zero that is sharp, or has little loss, is the plasmon at 11.08 eV.", "Up to 8 eV, the mean ε₂ of the transitions between bands has a local peak of 6.8 at 5.1 eV. For light polarised across c, the ε₂ of the transitions between bands is already over 1 at 0.3 eV, the lowest energy that is looked at, so no onset is given. A clear window, in which it stays under 1 just above the plasmon, is looked for only where the plasmon lies under 5 eV.", "At 633 nm, by axis, ε is −9.6 + 18i across c and −2.0 + 16i along c. Depending on the polarisation, it reflects 64% across c and 52% along c, a contrast of 12 points.", "Between 0.5 and 5 eV, a small sphere of it in water absorbs with its most prominent peak at 4.02 eV, where its cross-section for each volume is 66 μm² per μm³ and ε is −1.7 + 4.5i for the polarisation that absorbs most. The sphere's plasmon needs ε₁ near −3.5 and a small ε₂.", "From 0.33 eV to 1.35 eV, ε₁ is negative for one polarisation and positive for another, and that is the widest of several such stretches. But to count as hyperbolic it has to be larger in size than ε₂ in both, and no such range is 0.05 eV wide. Within that stretch it comes nearest at 0.91 eV, where ε is −17 + 42i across c and 12 + 30i along c."]}, "run_times": {"this_property": ["r²SCAN single point with independent-particle optics (10 atoms, 294 k-points, 147-point k-mesh for the optics, 153 bands, k·p interpolation between the k-points): 77 s on 4 vCPUs (AMD EPYC)."]}}